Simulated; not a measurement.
{"formula": "Hf2InC", "space_group": "P6_3/mmc", "property": "vacancy", "of": {"defect": "Hf vacancy", "charge": 0}, "method": {"name": "r²SCAN supercell, relaxed in a fixed cell", "program": "dft", "known_error": "In 25 pure metals the vacancy's energy was 0.3 eV from the measured one on average and up to 1.1 eV off; no alloy or metallic compound was checked, and of magnetic compounds only two oxides, whose O vacancies were 0.3 and 0.9 eV too high."}, "notes": ["It is in a supercell of 72 atoms that repeats every 9.9 Å.", "Its cell was run without spin, so no moment was looked for.", "In the compound the chemical potential of Hf is at most its element's, and wherever it is lower, the vacancy costs less by as much.", "The values leave out spin–orbit coupling."], "caution": "Some of these results are doubtful; see the notes after them.", "values": {"formation_energy_with_its_atom_put_in_its_element_eV": 5.17, "the_same_with_no_atom_moved_eV": 5.62, "element_as": "hcp Hf (space group P6_3/mmc)", "change_of_net_moment_muB": null}, "structure": {"cell": {"a": 3.314, "c": 14.784}, "sites": [["Hf", "4f", "1/3", "2/3", 0.5824], ["In", "2c", "1/3", "2/3", 0.25], ["C", "2a", 0, 0, 0]], "relaxed_in": "r²SCAN", "starting_structure": "a calculated one from the Materials Project"}, "ground_state": {"method": "r²SCAN", "program": "dft", "energy_above_hull_meV_per_atom": 0, "magnetic_order": "none"}, "notes_on_the_results": {"notes": ["The energy with no atom moved is rough, since it adds the gain by relaxing as found on the relaxation's coarser k-points.", "Relaxing moves the nearest atoms: 3 C by 0.12 Å outwards.", "The final run's finer k-points raised the vacancy's energy by 0.14 eV, which is included. A learned potential (PET-OMat) gave DFT its first guess, and found no other low minimum by pushing the atoms around this vacancy."]}, "run_times": {"this_property": ["The learned potential PET-OMat, relaxations of a supercell with a vacancy (71 atoms, 1 defect position): 32 s on 16 vCPUs (AMD EPYC).", "r²SCAN relaxation in a fixed cell, 2 runs (18 k-points, 4 steps): 45 s (72 atoms) and 52 s (71 atoms) on 16 vCPUs (AMD EPYC).", "r²SCAN single point, 2 runs (8 atoms): 5 s (162 k-points) and 22 s (1,296 k-points) on 4 vCPUs (AMD EPYC).", "r²SCAN single point, 2 runs (71 atoms): 41 s (18 k-points) and 2.1 min (144 k-points) on 16 vCPUs (AMD EPYC).", "Together these used 80 vCPU-minutes.", "Its runs, timed or not, include those on the perfect crystal, but not any shared ones behind its element's energy."]}}